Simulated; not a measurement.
{"formula": "LiSrP", "space_group": "P6_3/mmc", "property": "lattice thermal conductivity", "of": {"temperature_K": 600}, "method": {"name": "the phonons' Boltzmann equation with three-phonon, four-phonon and isotope scattering, and wave-like tunnelling between branches, on forces from r²SCAN", "program": "The DFT code, phono3py 4.13 and FourPhonon 1.3, with our own scripts for the force constants", "known_error": "In our test of r²SCAN near 300 K on 7 crystals with such strongly damped phonons, it was typically a factor of 1.4 from the measured value, and mostly too low."}, "notes": ["The crystal is taken as perfectly ordered, and any mixing of its elements on one kind of site, as in a solid solution, would usually lower the conductivity, and greatly if their masses differ widely.", "The conductivity is a mean over directions, for the perfect lattice as it is at 0 K, whether or not that survives to this temperature.", "The force constants were fitted to the forces in 92 randomly displaced supercells, with Born charges found by perturbation theory with r²SCAN.", "The strongest bonds set the cubic forces' share, which says little of a loosely held atom.", "The carriers' medians are weighted by the heat that each mode carries, and that of the free path needn't be the product of the other two. These medians follow whichever modes still carry the heat, so more scattering can raise them.", "Branches are counted from the lowest at each wavevector.", "The phonons' mesh has 2,025 wavevectors, and a listed mode's share of the heat is that of all its equivalent wavevectors together. The modes nearest Γ also stand for the longer waves that the mesh misses, so their shares, and those of the lowest frequencies, depend on the mesh.", "Tunnelling between branches is in the conductivity, and is left out of the shares of the heat and of the medians.", "The grains' walls are taken to scatter every phonon. The values by axis within one grain have the bulk crystal's tunnelling.", "Wavevectors q are in the reciprocal axes of the conventional cell.", "The remaining notes are on the crystal's structure and ground state.", "The gap in r²SCAN is typically 20 to 30% too narrow, by our tests."], "caution": "Some of these results are doubtful; see the notes after them.", "values": {"conductivity_W_per_m_K": 1.7, "conductivity_by_axis_W_per_m_K": {"a": 1.8, "b": 1.8, "c": 1.7}, "isotopically_pure_conductivity_W_per_m_K": 1.8, "conductivity_in_100_nm_grains_W_per_m_K": 1.4, "conductivity_by_axis_within_one_100_nm_grain_W_per_m_K": {"a": 1.4, "b": 1.4, "c": 1.4}, "frequency_below_which_heat_is_carried_in_100_nm_grains_cm-1": {"50%": 76, "90%": 202}, "percent_of_heat_by_the_lowest_three_branches_in_100_nm_grains": 59, "lattice_thermal_diffusivity_mm2_per_s": 0.96, "isochoric_heat_capacity_MJ_per_m3_K": 1.81, "heat_carriers": {"median_free_path_nm": 8.8, "median_speed_km_per_s": 3.1, "median_lifetime_ps": 2.8, "percent_of_heat_capacity_that_carries_half_the_heat": 1.1}, "frequency_below_which_heat_is_carried_cm-1": {"50%": 64, "90%": 191}, "percent_of_heat_by_frequency_cm-1": {"0 to 25": 14, "25 to 50": 24, "50 to 75": 20, "75 to 100": 14, "100 to 125": 9, "125 to 150": 4, "150 to 175": 3, "175 to 200": 3, "200 to 225": 4, "over 225": 4}, "percent_of_heat_by_branch": {"1": 21, "2": 18, "3": 28, "4": 5, "5": 7, "6": 7, "7 to 18": 15}, "modes_that_carry_the_most_heat": [{"branch": 3, "at": "q = (1/15, 0, 0)", "equivalent_wavevectors": 6, "frequency_cm-1": 34, "speed_km_per_s": 5.7, "lifetime_ps": 22, "percent_of_heat": 7.5}, {"branch": 1, "at": "q = (1/15, 0, 1/9)", "equivalent_wavevectors": 12, "frequency_cm-1": 24, "speed_km_per_s": 3.1, "lifetime_ps": 27, "percent_of_heat": 4.5}, {"branch": 3, "at": "q = (1/15, 0, 1/9)", "equivalent_wavevectors": 12, "frequency_cm-1": 42, "speed_km_per_s": 5.4, "lifetime_ps": 6.6, "percent_of_heat": 3.4}, {"branch": 2, "at": "q = (1/15, 0, 0)", "equivalent_wavevectors": 6, "frequency_cm-1": 22, "speed_km_per_s": 3.6, "lifetime_ps": 23, "percent_of_heat": 3.2}, {"branch": 3, "at": "q = (0, 0, 1/9)", "equivalent_wavevectors": 2, "frequency_cm-1": 23, "speed_km_per_s": 5.0, "lifetime_ps": 42, "percent_of_heat": 3.1}, {"branch": 2, "at": "q = (1/15, 0, 1/9)", "equivalent_wavevectors": 12, "frequency_cm-1": 27, "speed_km_per_s": 3.5, "lifetime_ps": 13, "percent_of_heat": 2.7}, {"branch": 1, "at": "q = (1/15, 0, 0)", "equivalent_wavevectors": 6, "frequency_cm-1": 21, "speed_km_per_s": 3.4, "lifetime_ps": 14, "percent_of_heat": 1.8}, {"branch": 3, "at": "q = (1/15, 1/15, 1/9)", "equivalent_wavevectors": 12, "frequency_cm-1": 62, "speed_km_per_s": 5.0, "lifetime_ps": 4.0, "percent_of_heat": 1.4}], "heat_capacity_weighted_anharmonic_linewidth_percent_of_frequency": 5.1, "cubic_forces_at_classical_thermal_displacements_percent_of_harmonic": 23, "four_phonon_percent_of_heat_carrying_phonons_scattering": 11, "tunnelling_percent_of_conductivity": 7}, "structure": {"cell": {"a": 4.373, "c": 8.047}, "sites": [["Li", "2c", "1/3", "2/3", 0.25], ["Sr", "2a", 0, 0, 0], ["P", "2d", "1/3", "2/3", 0.75]], "relaxed_in": "r²SCAN", "starting_structure": "a calculated one from the Materials Project"}, "ground_state": {"method": "r²SCAN", "program": "dft", "energy_above_hull_meV_per_atom": 0, "magnetic_order": "none"}, "notes_on_the_results": {"notes": ["The conductivity would be 12% higher without four-phonon scattering, and unchanged in the relaxation-time approximation.", "Our own correction for the longest sound waves, which phono3py's mesh samples poorly, gives 11% of the conductivity.", "Tunnelling isn't calculated again for the mean values without four-phonon scattering, with one isotope of each element and in grains, but is held at 0.11 W/(m K).", "By the fitted force constants, the lowest optical mode at Γ is 93 cm⁻¹, moving the atoms mostly perpendicular to c, with 100% of its kinetic energy on Sr; and the lowest mode of the waves that double the cell, at M, is 56 cm⁻¹, with 78% of its kinetic energy on Sr and 15% on Li.", "At 600 K its phonons are strongly damped. Heat then also shifts their frequencies, which is left out, and can change the value by a third or more.", "A separate calculation of its harmonic spectrum, by frozen waves, found no imaginary mode at its own wavevectors."]}, "run_times": {"this_property": ["Drawing of randomly displaced supercells: 1 s on 4 vCPUs (AMD EPYC).", "r²SCAN single point, 92 runs: from 9 s (18 atoms, 16 k-points) to 25 s (30 atoms, 12 k-points) on 4 vCPUs (AMD EPYC), summing to 23 min.", "r²SCAN single point, 4 runs (30 atoms): from 9 s to 11 s (both of those: 16 k-points) on 16 vCPUs (AMD EPYC), summing to 40 s.", "r²SCAN DFPT permittivity and Born charges with their ground state (6 atoms, 144 k-points, 405-point k-mesh for the density and further k-points of its own for the field's response): 29 s on 4 vCPUs (AMD EPYC).", "phono3py and FourPhonon, phonon Boltzmann transport with three-phonon scattering and randomly sampled four-phonon processes, after a fit of force constants to given forces (6 atoms, 2,025 three-phonon q-points): 2.9 min on 16 vCPUs (Intel Xeon).", "Together these used 2.5 vCPU-hours."]}}